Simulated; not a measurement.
{"formula": "CaAlSn", "space_group": "P6_3/mmc", "property": "Mössbauer parameters", "of": {"nucleus": "119Sn"}, "method": {"name": "r²SCAN", "program": "dft", "known_error": "In our tests its isomer shifts missed 27 measured ones by 0.12 mm/s on average, and its splittings were typically a quarter off, and too large for tin(II)."}, "notes": ["The parameters are for atoms at rest. Velocities are for the γ ray of 23.87 keV. The splitting has the sign of eQVzz, for the excited level's tabulated quadrupole moment Q of −132 mb (Stone, IAEA, INDC(NDS)-0833, 2021).", "The isomer shift is against CaSnO₃ or SnO₂, from the density at the nucleus by a straight line that is fitted to the measured shifts of 27 sites. How well it ranks similar crystals hasn't been tested.", "Spin–orbit coupling is left out, which can move the gradients at and beside Sn. In our tests it moved some heavy elements' by next to nothing, and Bi's in Bi₂Se₃ by over half."], "caution": "The crystal's structure or ground state is in some doubt; see the notes after the results.", "structure": {"cell": {"a": 4.53, "c": 17.525}, "sites": [["Ca", "2a", 0, 0, 0], ["Ca", "2b", 0, 0, 0.25], ["Al", "4f", "1/3", "2/3", 0.1622], ["Sn", "4f", "1/3", "2/3", 0.6147]], "relaxed_in": "r²SCAN", "starting_structure": "a calculated one from the Alexandria database"}, "values": {"sites": {"Sn": {"isomer_shift_mm_per_s": 1.8, "quadrupole_splitting_mm_per_s": 0.53, "Vzz_1e21_V_per_m2": -6.39, "asymmetry": 0, "Vzz_axis": "along c"}}}, "ground_state": {"method": "r²SCAN", "program": "dft", "energy_above_hull_meV_per_atom": 11, "magnetic_order": "none"}, "notes_on_the_results": {"notes": ["By Löwdin's projections, Sn's valence shell holds 1.29 s and 3.16 p electrons, of which the p orbital along the axis of Vzz holds 1.18 electrons, and the two across it 0.99 each on average. These counts move charge from anions to cations, so they compare only between sites with like neighbours, and to about 0.03 electron. In our tests an imbalance of under 0.2 electron followed the gradient poorly. In a few test crystals an s electron was worth about +3.6 mm/s of shift, and a p electron −0.4.", "The remaining notes are on the crystal's structure and ground state.", "Learned potentials relaxed some other structures of this formula and put them higher, and DFT didn't calculate them, so one may still be lower."]}, "run_times": {"this_property": ["r²SCAN single point with electric field gradients (12 atoms, 784 k-points): 8 s on 16 vCPUs (AMD EPYC).", "r²SCAN single point with electric field gradients (12 atoms, 363 k-points): 16 s on 4 vCPUs (AMD EPYC).", "r²SCAN single point (12 atoms, 363 k-points): 21 s on 4 vCPUs (AMD EPYC).", "Together these used 4.6 vCPU-minutes."]}}